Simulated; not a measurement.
{"formula": "PtS2", "space_group": "P-3m1", "property": "point defect", "of": {"defect": "N on S's site"}, "method": {"name": "HSE06 supercell at one k-point, with the atoms held where r²SCAN+rVV10 left them after a search in PBEsol, and corrected for its size", "program": "VASP 6.6.1, with our DFT code for the band gap and the permittivities, our DFT code for the step to the valence-band top, and pydefect 0.10.1 for the correction", "known_error": "Only two deep acceptors' levels were checked, which were 0.06 and 0.13 eV deeper than measured. Any check of this hybrid's levels against measurement, here or in the notes, used r²SCAN's step from the supercell's highest filled level to the valence-band top. None was repeated with the hybrid's own step, which is used here. That step is calculated in our DFT code, and is taken to be the same in VASP."}, "notes": ["Charges from +1 to −1 were calculated, in a supercell of 54 atoms whose images lie 10.7 Å apart. There, at one mean-value k-point, away from Γ, VASP relaxed eight defect structures with PBEsol, and then, with r²SCAN+rVV10, the best at each charge that the defect held. A relaxation stops, often at its first step in the second functional, once it is predicted to gain under 4 meV more in the first or 8 meV in the second, and that gain is counted. One that runs out of steps may have up to 50 meV left. The size correction (after Kumagai and Oba) uses a static permittivity of 9.8 to 19.3 by axis.", "Only the nearest neighbours are listed, so longer bonds may be left out."], "caution": "The crystal's structure or ground state is in some doubt; see the notes after the results.", "structure": {"cell": {"a": 3.552, "c": 5.128}, "sites": [["Pt", "1a", 0, 0, 0], ["S", "2d", "1/3", "2/3", 0.2391]], "relaxed_in": "r²SCAN+rVV10", "starting_structure": "a calculated one from the Open Quantum Materials Database"}, "values": {"host_band_gap_eV": 1.22, "stable_charges": null, "transition_levels": [{"charges": "0/-1", "above_valence_band_eV": 0.89, "below_conduction_band_eV": 0.33}]}, "ground_state": {"method": "r²SCAN+rVV10", "program": "our DFT code", "energy_above_hull_meV_per_atom": 0, "magnetic_order": "none"}, "notes_on_the_results": {"notes": ["VASP then ran HSE06 on three of the defect's structures and on the perfect cell, with the atoms held. Those are the states that were stable in r²SCAN or might become so, and the hybrid hasn't tested any other charge. The valence-band top is the perfect cell's highest level, moved by HSE06's own step from its k-point to the true top, and the gap of 1.2 eV is HSE06's by our DFT code. These values leave out spin–orbit coupling, which widens the ground state's gap by 0.05 eV. The step from the perfect cell's highest filled level to the valence-band top is 0.23 eV, by two HSE06 runs in our DFT code on r²SCAN+rVV10's structures: the perfect supercell at its one k-point, and the crystal's own cell on a k-mesh. Having only one k-point shifts that level, usually downwards through the exact exchange, and counting the step from it cancels that error.", "The level (0/−1) lies 0.89 eV above the valence-band top and 0.33 eV below the conduction-band bottom.", "Counting from the valence-band top, the study from r²SCAN+rVV10's energies, in the same gap, has (0/−1) at 0.81 eV.", "At a charge of −1, it has 3 Pt at 2.16 Å, where S had 3 Pt at 2.39 Å, and lies 0.3 Å off the site. At a charge of 0, with one unpaired electron and 78% of the atoms' spin on one N, it has 3 Pt at 2.10 Å, where S had 3 Pt at 2.39 Å, and lies 0.5 Å off the site.", "With two or more holes, this defect may have a lower structure than the search found, since the atoms around it can then bond or move in more ways than were tried. So the values that this is likeliest to change aren't given, and the others are for the structures that were found.", "The remaining notes are on the crystal's structure and ground state.", "The crystal's relaxation began in space group C2/m with 3 atoms in the primitive cell, and ended within 0.03 Å of the higher symmetry of space group P-3m1.", "At its size, the gap in r²SCAN+rVV10 is typically 20 to 40% too narrow, by our tests, and can be under half the real one."]}, "run_times": {"this_property": ["Our DFT code, r²SCAN single point, 2 runs (3 atoms): 4 s (240 k-points) and 8 s (864 k-points) on 4 vCPUs.", "Our DFT code, r²SCAN single point with band energies, 3 runs (3 atoms, 450 k-points): from 4 s (bands at 47 k-points) to 7 s (bands at 232 k-points) on 4 vCPUs, summing to 15 s.", "Our DFT code, HSE06 single point with band energies (3 atoms, 288 k-points, bands at 3 k-points): 12 s on 16 vCPUs (AMD EPYC).", "Our DFT code, HSE06 single point (3 atoms, 288 k-points): 9 s on 16 vCPUs (Intel Xeon).", "Our DFT code, r²SCAN single point with band energies (3 atoms, 384 k-points, bands at 4 k-points): 4 s on 4 vCPUs (Intel Xeon).", "Our DFT code, r²SCAN DFPT Γ-point phonons, permittivity and Born charges with their ground state (3 atoms, 450 k-points, 1,323-point k-mesh for the density and further k-points of its own for the field's response): 48 s on 4 vCPUs (Intel Xeon).", "pydefect, finite-size charge corrections, 14 runs: 2 to 3 s each on 4 vCPUs, summing to 29 s.", "Our DFT code, HSE06 single point of the perfect supercell for the step to the valence-band top (54 atoms, 1 k-point): 10 s on 16 vCPUs (Intel Xeon).", "Our DFT code, HSE06 single point with band edges for the step to the valence-band top (3 atoms, 320 k-points): 3 s on 16 vCPUs (Intel Xeon).", "Its runs, timed or not, include those on the perfect crystal, and the semilocal search for the defect's structures."]}}